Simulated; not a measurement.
{"formula": "PbICl", "space_group": "Pnma", "property": "lattice thermal conductivity", "of": {"temperature_K": 300}, "method": {"name": "the phonons' Boltzmann equation with three-phonon, four-phonon and isotope scattering, and wave-like tunnelling between branches, on forces from r²SCAN+rVV10", "program": "The DFT code, phono3py 4.13 and FourPhonon 1.3, with our own scripts for the force constants", "known_error": "In our tests near 300 K, some in PBEsol, crystals that were too anharmonic for this method or had imaginary modes came out at 0.3 to 4 times the measured value."}, "notes": ["The crystal is taken as perfectly ordered, and any mixing of its elements on one kind of site, as in a solid solution, would usually lower the conductivity, and greatly if their masses differ widely.", "Wavevectors q are in the reciprocal axes of the conventional cell.", "The vibrations are calculated without spin–orbit coupling, which can shift them with such heavy atoms.", "The remaining notes are on the crystal's structure and ground state.", "Without spin–orbit coupling, the gap in r²SCAN+rVV10 of a halide of Tl or Pb is typically about 10% too narrow.", "With spin–orbit coupling a gap in r²SCAN+rVV10 is usually too narrow, so it needn't be nearer the real one than the gap without."], "caution": "Some of these results are doubtful; see the notes after them.", "values": {"conductivity_W_per_m_K": null}, "structure": {"cell": {"a": 8.177, "b": 4.59, "c": 9.634}, "sites": [["Pb", "4c", 0.2069, 0.25, 0.1237], ["I", "4c", 0.4689, 0.25, 0.8304], ["Cl", "4c", 0.3598, 0.25, 0.4405]], "relaxed_in": "r²SCAN+rVV10", "starting_structure": "a calculated one from the Materials Project"}, "ground_state": {"method": "r²SCAN+rVV10", "program": "dft", "energy_above_hull_meV_per_atom": 0, "magnetic_order": "none"}, "notes_on_the_results": {"notes": ["The conductivity isn't settled, since at 300 K the calculated widths of its phonons are on average 17.2% of their frequencies, counting none as over 100%, and we trust this perturbation theory only up to 8%. The fitted force constants give no imaginary phonon.", "The solution itself came to 0.27 W/(m K), as a mean over directions. That and the figures below may be far off, and count as no values. In our tests, crystals that were too anharmonic mostly came out at 0.4 to 0.9 times their measured conductivities, but CuI at 4 times. The force constants were fitted to the forces in 118 randomly displaced supercells, with Born charges found by perturbation theory with r²SCAN.", "By direction, the solution came to 0.25 W/(m K) along a, 0.34 along b and 0.22 along c.", "The heat capacity is 1.35 MJ/(m³ K). In displacements as large as classical thermal motion's, the cubic forces are 22% of the harmonic ones. The strongest bonds set that figure, which says little of a loosely held atom. Over all the modes, most of which carry little heat, the phonons' widths are on average 17.2% of their frequencies. Four-phonon collisions make 35% of the scattering of those that carry the heat.", "Half of the heat is carried by phonons below 36 cm⁻¹, and nine tenths below 82, in a spectrum that reaches 203 and whose widest gap runs from 99 to 130. Half is carried by free paths of over 0.72 nm, in modes that hold 5.0% of the heat capacity. Half is carried by phonons that are faster than 1.0 km/s, and half by those that live longer than 0.78 ps. These medians follow whichever modes still carry the heat, so more scattering can raise them.", "By frequency, in steps of 20 cm⁻¹ from zero, the shares of the heat are 29, 28, 19, 13, 4, 0, 1 and 2%, with 4% above 160. By branch, counted from the lowest at each wavevector, the first 6 carry 14, 15, 4, 4, 7 and 6%, and the other 30 together 51%.", "These are the 8 modes with the largest shares of the heat on this mesh of 735 wavevectors, each with its number of equivalent wavevectors, its frequency, speed and lifetime, and their joint share: branch 2 at q = (0, 1/15, 0), ×2, 9 cm⁻¹, 1.8 km/s, 14 ps, 2.1%; branch 1 at q = (0, 0, 1/7), ×2, 7 cm⁻¹, 1.3 km/s, 19 ps, 1.6%; branch 2 at q = (1/7, 1/15, 0), ×4, 12 cm⁻¹, 1.4 km/s, 7.9 ps, 1.6%; branch 4 at q = (0, 1/15, 1/7), ×4, 21 cm⁻¹, 2.8 km/s, 2.2 ps, 1.5%; branch 2 at q = (0, 1/15, 1/7), ×4, 10 cm⁻¹, 1.4 km/s, 8.2 ps, 1.5%; branch 2 at q = (0, 0, 1/7), ×2, 9 cm⁻¹, 1.6 km/s, 11 ps, 1.5%; branch 2 at q = (1/7, 1/15, 1/7), ×8, 13 cm⁻¹, 1.3 km/s, 4.8 ps, 1.5%; branch 1 at q = (1/7, 0, 1/7), ×4, 10 cm⁻¹, 1.2 km/s, 7.9 ps, 1.2%. The modes nearest Γ also stand for the longer waves that the mesh misses, so their shares, and those of the lowest frequencies, depend on the mesh. The four-phonon rates are sampled at random, so the lifetime and share of a mode that is scattered mostly that way can be far off.", "It would be 24% higher without four-phonon scattering, the same with one isotope of each element, and the same by relaxation times, which treat every collision as resisting the flow. Tunnelling between modes gives 61% of it, or 0.16 W/(m K), which is left out of the shares of the heat above. Our own correction for the longest sound waves, which phono3py's mesh samples poorly, gives 3% of the conductivity. In grains of 100 nm, whose walls scatter every phonon, it is 0.27 W/(m K), or 100% as much. That includes 0.16 W/(m K) of tunnelling, which was calculated again with the walls' scattering added to the modes' widths. Of the heat in those grains, tunnelling aside, half is carried below 37 cm⁻¹ and nine tenths below 84, and the lowest three branches carry 31%. With tunnelling, the conductivity within such a grain is 0.24 W/(m K) along a, 0.33 along b and 0.22 along c. Tunnelling isn't calculated again for the mean values without four-phonon scattering and with one isotope of each element, but is held at 0.16 W/(m K).", "By the fitted force constants, the lowest optical mode at Γ is 15 cm⁻¹, with 98% of its kinetic energy on Pb; and the lowest mode of the waves that double the cell, at q = (0, 0, 1/2), is 19 cm⁻¹, moving the atoms mostly along b, with 97% of its kinetic energy on Pb. Under 40 cm⁻¹ the fit can be off by tens of cm⁻¹, and can hide a weak instability. A mode can be low because its atoms are heavy, so these shares needn't show which atom is held most loosely.", "At 300 K its phonons are strongly damped. Heat then also shifts their frequencies, which is left out, and can change the value by a third or more.", "A separate calculation of its harmonic spectrum, by frozen waves, found no imaginary mode at its own wavevectors.", "The remaining notes are on the crystal's structure and ground state.", "Learned potentials relaxed some other structures of this formula and put them higher, and DFT didn't calculate them, so one may still be lower."]}, "run_times": {"this_property": ["Drawing of randomly displaced supercells: 2 s on 4 vCPUs (AMD EPYC).", "r²SCAN+rVV10 single point, 84 runs: from 8 s (48 atoms, 3 k-points) to 62 s (60 atoms, 4 k-points) on 16 vCPUs, summing to 17 min.", "r²SCAN+rVV10 single point, 38 runs: from 13 s (36 atoms, 3 k-points) to 24 s (48 atoms, 2 k-points) on 4 vCPUs (AMD EPYC), summing to 12 min.", "r²SCAN DFPT permittivity and Born charges with their ground state (12 atoms, 45 k-points, further k-points of its own for the field's response): 21 s on 16 vCPUs (AMD EPYC).", "phono3py and FourPhonon, phonon Boltzmann transport with three-phonon scattering and randomly sampled four-phonon processes, after a fit of force constants to given forces (12 atoms, 735 three-phonon q-points): 2.8 min on 16 vCPUs (AMD EPYC).", "Together these used 6.2 vCPU-hours."]}}